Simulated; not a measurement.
{"formula": "La2ZnCrO6", "space_group": "P-1", "property": "relaxed structure and formation energy", "method": {"name": "r²SCAN+U (U = 1 eV on Cr)", "program": "dft", "known_error": "On oxides and halides with a U in our tests, it missed measured formation enthalpies by 0.03 eV per atom and volumes by 1% on average. Its competing phases and elements may have used any of our builds. Put on one zero, their energies agreed within 0.13 meV per atom in nine of ten, but about one magnetic run in fifty ended in another state."}, "notes": ["A learned potential took the relaxation's first steps, and DFT finished it. No distortion of lower symmetry was looked for, except any that an order of spins or orbitals brings, so the crystal may be unstable against one.", "The hull is built from a list of measured and predicted phases of these elements, in the same method. Most of those were relaxed by a learned potential and then loosely by DFT, which in a few left the potential's cell as it was.", "The energies of the metals with a U, and of O₂, F₂ and Cl₂, each have a shift that is fitted to measured formation enthalpies.", "A label such as O1 counts that element's sites, in the structure's order.", "The formation energy is relative to double hcp La, hcp Zn, Cr's fitted energy and O₂'s fitted energy.", "Its gap is called direct or indirect in the zone of the magnetic cell, which is twice as large as the crystal's primitive cell and folds its bands.", "r²SCAN+U can choose the wrong magnetic order, or give one to a crystal that really has none.", "With a U, an order of the d orbitals can distort a crystal far more than it really does."], "caution": "Some of these results are doubtful; see the notes after them.", "values": {"formation_energy_eV_per_atom": -2.922, "energy_above_hull_meV_per_atom": 21, "band_gap_eV": 0.93, "gap_is_direct": false, "least_direct_gap_eV": 0.99, "density_g_per_cm3": 6.84, "volume_Å3_per_atom": 11.92, "magnetic_order": "antiferromagnetic", "kind_of_order_is_decided_in_this_method": false, "net_moment_μB_per_formula_unit": 0.0, "dimensions_of_bonding": 3, "is_polar": false, "nearest_neighbours_Å": {"Cr–O": 1.89, "Zn–O": 2.06, "La–O": 2.4}, "neighbours": {"La": "11 O at 2.40 to 3.08 Å [1 more O at 3.19 Å]", "Zn": "6 O (4 at 2.06 and 2 at 2.08 Å) [ZnO₆ octahedron, angles 87 to 93°]", "Cr": "6 O (4 at 1.89 and 2 at 1.96 Å) [CrO₆ octahedron]", "O1": "1 Cr at 1.89 Å, 1 Zn at 2.06 Å (Cr–O–Zn 159°) and 4 La (2 at 2.49 to 2.53 and 2 at 3.03 to 3.08 Å)", "O2": "1 Cr at 1.96 Å, 1 Zn at 2.06 Å (Cr–O–Zn 161°) and 4 La (2 at 2.46 to 2.53 and 2 at 2.95 to 3.06 Å)", "O3": "1 Cr at 1.89 Å, 1 Zn at 2.08 Å (Cr–O–Zn 154°) and 3 La (1 at 2.40, 1 at 2.78 and 1 at 2.82 Å)"}, "shortest_distances_of_other_pairs_Å": {"La–Zn": 3.35, "La–Cr": 3.36, "La–La": 3.81, "Zn–Cr": 3.87}, "lowest_mixture_of_other_formulas": [{"formula": "LaCrO3", "space_group": "Pnma", "share_of_atoms": 0.333, "formation_energy_eV_per_atom": -3.199, "structure_is_from": "the Materials Project"}, {"formula": "La2CrO6", "space_group": "C2/c", "share_of_atoms": 0.3, "formation_energy_eV_per_atom": -3.02, "structure_is_from": "the Materials Project"}, {"formula": "ZnO", "space_group": "P6_3mc", "share_of_atoms": 0.2, "formation_energy_eV_per_atom": -1.71, "structure_is_from": "the Materials Project"}, {"formula": "La2O3", "space_group": "P-3m1", "share_of_atoms": 0.167, "formation_energy_eV_per_atom": -3.771, "structure_is_from": "the Materials Project"}], "energy_above_that_mixture_meV_per_atom": 21}, "structure": {"cell": {"a": 5.457, "b": 5.508, "c": 5.512, "alpha": 60.28, "beta": 60.83, "gamma": 89.87}, "sites": [["La", "2i", 0.2424, 0.7419, 0.5067], ["Zn", "1a", 0, 0, 0], ["Cr", "1e", 0.5, 0.5, 0], ["O", "2i", 0.2102, 0.3031, 0.0087], ["O", "2i", 0.2218, 0.306, 0.4876], ["O", "2i", 0.3421, 0.817, 0.9246]], "relaxed_in": "r²SCAN+U (U = 1 eV on Cr)", "before_relaxation": {"source": "a calculated one from the Alexandria database", "space_group": "R-3", "cell": {"a": 5.642, "c": 13.431}, "sites": [["La", "6c", 0, 0, 0.2518], ["Zn", "3a", 0, 0, 0], ["Cr", "3b", 0, 0, 0.5], ["O", "18f", 0.0187, 0.4333, 0.2492]]}}, "notes_on_the_results": {"notes": ["The lowest orders that were compared lie within 1 meV per magnetic atom of each other, so in this method the crystal would order only below about 10 K, if at all, unless other pairs of spins couple more strongly.", "The crystal's relaxation began in space group R-3 with 10 atoms in the primitive cell, and didn't keep that symmetry.", "Through its 11 O, La shares faces with 4 La, 3 Zn and 3 Cr, edges with 2 La, 1 Zn and 1 Cr, and corners with 10 La. Through its 6 O, Zn shares faces with 6 La, edges with 2 La, and corners with 6 Cr. Through its 6 O, Cr shares faces with 6 La, edges with 2 La, and corners with 6 Zn.", "No other structure of this formula was found to lie lower.", "The magnetic order is undecided, since the lowest states are too close to rank with confidence.", "The gap depends on the order: in r²SCAN+U and on the same k-points, another state, with a net moment of 2.0 μB per formula unit, has a gap that is 0.21 eV narrower.", "Occupations of the d shells' natural orbitals, out of 1 for each spin, with U = 1 eV on Cr: Cr, majority 0.98 × 2, 0.44, 0.36, 0.31 and minority 0.34, 0.32, 0.20, 0.15 × 2.", "The electrons with a U may settle in several states, and this is the lowest that a search found in this cell. The orbitals with a U have less symmetry than the starting structure, and the atoms were free to follow.", "In our tests on oxides of tetravalent or pentavalent Cr, so narrow a gap in r²SCAN with a U was typically a quarter of HSE06's. So it may be several times too narrow, though the only one that we could set against measurement was too wide."]}, "run_times": {"relaxation_and_ground_state": ["The learned potential PET-OMat, first guess at the structure, which DFT may not use (10 atoms): 8 s on 4 vCPUs (AMD EPYC).", "r²SCAN+U single point (10 atoms, 80 k-points, spin-polarised): 17 s on 4 vCPUs (AMD EPYC).", "r²SCAN+U search for the lowest filling of the orbitals, 3 runs (spin-polarised, light settings): from 21 s (20 atoms, 12 k-points) to 87 s (10 atoms, 3×3×3 k-mesh) on 4 vCPUs (AMD EPYC), summing to 2.3 min.", "r²SCAN+U single point, 10 runs: from 12 s to 32 s (both of those: 10 atoms, 80 k-points, spin-polarised) on 4 vCPUs (AMD EPYC), summing to 3.8 min.", "r²SCAN+U single point, 16 runs (spin-polarised): from 10 s (10 atoms, 180 k-points, light settings) to 46 s (20 atoms, 196 k-points) on 16 vCPUs (AMD EPYC), summing to 5.2 min.", "r²SCAN+U relaxation, 6 runs (10 atoms, spin-polarised): from 29 s (7×7×7 k-mesh, 2 steps) to 62 s (210 k-points, 7 steps) on 16 vCPUs (AMD EPYC), summing to 4.7 min.", "r²SCAN+U single point with band energies, 2 runs (20 atoms, 196 k-points, spin-polarised): 27 s (bands at 59 k-points) and 92 s (bands at 286 k-points) on 16 vCPUs (AMD EPYC).", "Together these used 3.6 vCPU-hours."]}}